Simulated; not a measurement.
{"formula": "La2CuMnO6", "space_group": "C2/m", "property": "electronic permittivity and Born charges", "method": {"name": "HSE06 perturbation theory, with the ions held, on the structure from r²SCAN+U (U = 1.7 eV on Mn), in its magnetic order and averaged over that order's domains", "program": "dft", "known_error": "In our tests of HSE06 on 15 magnetic insulators, beside four in which it gave no value or didn't finish, the electronic permittivity was typically 6% from the measured one, and no crystal's mean error was much over 10%, except in two compounds of Eu, whose values were 20 and 51% too high."}, "notes": ["The indices and the reflectance, at normal incidence, hold well below the gap and above the vibrations, and the polarisability is by Clausius and Mossotti's relation. A single permittivity is a mean over directions, and the single index and the reflectance follow from the mean electronic permittivity. The principal indices are listed lowest first, and the birefringence is their spread.", "Tensors have x along a and y in the plane of a and b, and a Born tensor is that of the atom at its site's listed position, with a row for each direction of the field. An element's sites are numbered in the structure's order.", "The structure's stability wasn't tested in HSE06.", "The remaining notes are on the crystal's structure and ground state.", "r²SCAN+U can choose the wrong magnetic order, or give one to a crystal that really has none."], "caution": "Some of these results are doubtful; see the notes after them.", "structure": {"cell": {"a": 9.728, "b": 5.364, "c": 5.434, "beta": 123.65}, "sites": [["La", "4i", 0.2514, 0, 0.7604], ["Cu", "2a", 0, 0, 0], ["Mn", "2d", 0, 0.5, 0.5], ["O", "4i", 0.2716, 0, 0.3449], ["O", "8j", 0.0422, 0.2522, 0.7885]], "relaxed_in": "r²SCAN+U (U = 1.7 eV on Mn)", "starting_structure": "a calculated one from the Alexandria database"}, "values": {"electronic_permittivity": 5.75, "refractive_index": 2.4, "principal_refractive_indices": [2.355, 2.395, 2.443], "birefringence": 0.088, "reflectance_below_the_gap": 0.169, "electronic_polarisability_Å3_per_formula_unit": 17.3, "electronic_permittivity_tensor": [[5.71, 0, -0.21], [0, 5.74, 0], [-0.21, 0, 5.8]], "born_charges_e": [{"site": "La", "mean": 4.27, "tensor": [[4.32, 0, -0.45], [0, 4.15, 0], [-0.01, 0, 4.35]]}, {"site": "Cu", "mean": 2.61, "tensor": [[2.61, 0, -0.26], [0, 2.72, 0], [-0.52, 0, 2.49]]}, {"site": "Mn", "mean": 4.32, "tensor": [[4.06, 0, -0.17], [0, 4.23, 0], [0.04, 0, 4.67]]}, {"site": "O1", "mean": -2.64, "tensor": [[-3.58, 0, 0.04], [0, -2.05, 0], [-0.26, 0, -2.3]]}, {"site": "O2", "mean": -2.55, "tensor": [[-2.04, -0.28, 0.31], [-0.15, -2.79, 0.84], [0.25, 0.74, -2.81]]}]}, "ground_state": {"method": "r²SCAN+U", "program": "dft", "energy_above_hull_meV_per_atom": 0, "magnetic_order": "antiferromagnetic"}, "notes_on_the_results": {"notes": ["Where the gap without exact exchange is narrow or closed, as it is here, HSE06's electronic permittivity can be far off.", "The remaining notes are on the crystal's structure and ground state.", "The crystal's relaxation began in space group R-3 with 10 atoms in the primitive cell, and didn't keep that symmetry.", "The crystal has moments on Cu, which has no U, and in our tests on such compounds the gap in r²SCAN+U was typically a third of HSE06's."]}, "run_times": {"this_property": ["HSE06 single point (20 atoms, 36 k-points, spin-polarised): 27 min on 16 vCPUs (Intel Xeon).", "HSE06 DFPT permittivity and Born charges with their ground state (20 atoms, 36 k-points, further k-points of its own for the field's response, spin-polarised): 32 min on 32 vCPUs (Intel Xeon).", "Together these used 24 vCPU-hours."]}}